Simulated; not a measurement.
{"formula": "LiTaO3", "space_group": "R3c", "property": "core-level shift in X-ray photoemission", "of": {"line": "O 1s", "reference": "IrO₂, in space group 136"}, "method": {"name": "r²SCAN without spin–orbit coupling, with a core electron taken out of one atom in a supercell of 80 atoms, and the valence electrons relaxed (ΔSCF). Our own script subtracts the reference crystal's result", "program": "VASP 6.6.1, with our DFT code and pydefect 0.10.1 for a charged supercell's images", "known_error": "In our tests on 16 lines of oxides with a gap, 11 shifts were 0.4 to 1.5 eV above the measured ones, by 1.1 on average, and the others, which were Ti's and those of the narrow-gap Bi₂O₂Se, were up to 0.8 below them."}, "notes": ["The hole leaves the supercell charged. The screening part includes a correction of +0.48 eV for its periodic images, with the electrons' permittivity of 4.6 that our DFT code gives in r²SCAN.", "Counted from the valence band's top, as the known error's measurements of such crystals are too, a shift tells as much of that top as of the atom's charge. Counted from the Fermi level, as most spectra are, the line would lie higher by up to that top's real distance from the conduction band. The top is r²SCAN's, whose error differs between kinds of state, so a small shift between two crystals with unlike tops may be the functional's.", "A positive shift is a higher binding energy than the reference's. The initial-state part is from the level's depth in the ground state, and the screening part is positive where the hole is screened less well than in the reference. Satellites, vibrations and surfaces are left out.", "The level's depth is from the crystal's own cell, and the screening part from two runs of the supercell with the same settings, with the hole and without. There the hole's atom is a species of its own, and the others may have softer PAW files.", "The reference was calculated at its measured structure.", "The remaining notes are on the crystal's structure and ground state.", "In a wide-gap oxide of Ti, V, Nb, Ta, Mo or W, the gap in r²SCAN is typically 0 to 15% below the measured edge of absorption, by our tests.", "With spin–orbit coupling a gap in r²SCAN is usually too narrow, so it needn't be nearer the real one than the gap without."], "caution": "The crystal's structure or ground state is in some doubt; see the notes after the results.", "structure": {"cell": {"a": 5.136, "c": 13.8}, "sites": [["Li", "6a", 0, 0, 0], ["Ta", "6a", 0, 0, 0.2168], ["O", "18b", 0.0471, 0.3437, 0.2856]], "relaxed_in": "r²SCAN", "starting_structure": "a measured one from the Crystallography Open Database"}, "values": {"binding_energy_from_the_valence_band_top_eV": 527.67, "binding_energy_shift_eV": -2.33, "initial_state_part_eV": -3.89, "screening_part_eV": 1.56, "counted_from": "the valence band's top", "reference_counted_from": "the Fermi level"}, "ground_state": {"method": "r²SCAN", "program": "our DFT code", "energy_above_hull_meV_per_atom": 0, "magnetic_order": "none"}, "notes_on_the_results": {"notes": ["The remaining notes are on the crystal's structure and ground state.", "Learned potentials relaxed some other structures of this formula and put them higher, and DFT didn't calculate them, so one may still be lower."]}, "run_times": {"this_property": ["Our DFT code, r²SCAN DFPT permittivity and Born charges with their ground state (10 atoms, 108 k-points, 108-point k-mesh for the density and further k-points of its own for the field's response): 9 s on 4 vCPUs (AMD EPYC).", "pydefect, image-charge correction: 3 s on 4 vCPUs (Intel Xeon).", "Its runs, timed or not, include those on its reference."]}}